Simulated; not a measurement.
{"formula": "UO2", "space_group": "Fm-3m", "property": "the elastic constants, and the bulk, shear and Young's moduli", "method": {"name": "small strains, starting from the crystal as relaxed in revPBE", "program": "our DFT code", "run_in": "revPBE", "as_run": ["Our DFT code strained the relaxed crystal, in revPBE."], "in_general": "The cell is strained slightly along each independent direction, its atoms are relaxed, and the elastic constants are read from the stresses, in the ground state's own method and magnetic order. The moduli are Hill's means for a dense polycrystal at 0 K. They say how a perfect crystal gives at first, and nothing of when it yields or breaks. Our DFT code, VASP or ABINIT gives the forces and stresses, and our own scripts fit the constants to them. Outside our DFT code they also relax the atoms, and they correct VASP's stress for its cutoff.", "caveats": ["The ground state's runs didn't search the filling of the open d or f shell, so a state of lower energy, perhaps with a gap, may have been missed."]}, "notes": ["Our DFT code strained the relaxed crystal, in revPBE."], "structure": {"cell": {"a": 5.45}, "sites": [["U", "4a", 0, 0, 0], ["O", "8c", 0.25, 0.25, 0.25]], "relaxed_in": "revPBE", "starting_structure": "a measured one from the Crystallography Open Database"}, "values": {"bulk_modulus_in_GPa": 188, "shear_modulus_in_GPa": 82, "Young's_modulus_in_GPa": 214}, "notes_on_the_results": {"notes": ["Elastic constants in GPa (atoms relaxed under strains of about 2%): C₁₁ = 358, C₁₂ = 103, C₄₄ = 60.4.", "A polycrystal, by Hill's mean: bulk modulus 188 GPa, shear modulus 81.7 GPa, Young's modulus 214 GPa, Poisson's ratio 0.31."]}, "run_times": {"this_calculation": ["Our DFT code, revPBE relaxation in a fixed cell for the elastic constants, 2 runs (3 atoms, 19×19×19 k-mesh, spin-polarised, 3 steps): 29 to 42 s each on 16 vCPUs (AMD EPYC).", "Our DFT code, revPBE relaxation in a fixed cell for the elastic constants (3 atoms, 19×19×19 k-mesh, spin-polarised, 1 step): 6 s on 4 vCPUs (AMD EPYC).", "Together these used 19 vCPU-minutes."]}}